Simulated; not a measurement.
{"formula": "La2Ru2Ga", "space_group": "Cmce", "property": "Mössbauer parameters", "of": {"nucleus": "99Ru"}, "method": {"name": "r²SCAN", "program": "dft", "known_error": "In our tests its isomer shifts missed 11 measured ones by 0.06 mm/s on average, of a range of 1.9."}, "notes": ["The parameters are for atoms at rest. Velocities are for the γ ray of 89.4 keV. The coupling is eQVzz, for the excited level's tabulated quadrupole moment Q of +231 mb (Stone, IAEA, INDC(NDS)-0833, 2021).", "The isomer shift is against Ru metal, from the density at the nucleus by a straight line that is fitted to the measured shifts of 11 sites. Four of those are complex ions, which we calculated in salts of our own choice. We haven't compared this nucleus's calculated couplings with measured ones."], "values": {"sites": {"Ru": {"isomer_shift_mm_per_s": -0.16, "quadrupole_coupling_mm_per_s": -1.18, "Vzz_1e21_V_per_m2": -15.2, "asymmetry": 0.43, "Vzz_axis": "at 34° to its shortest bond (to Ga)"}}}, "structure": {"cell": {"a": 6.011, "b": 10.55, "c": 6.929}, "sites": [["La", "8f", 0, 0.1577, 0.4238], ["Ru", "8e", 0.25, 0.398, 0.25], ["Ga", "4a", 0, 0, 0]], "relaxed_in": "r²SCAN", "starting_structure": "a calculated one, made by putting other elements into a structure from the Materials Project or the Crystallography Open Database and relaxing it with the learned potential PET-OMat"}, "ground_state": {"method": "r²SCAN", "program": "dft", "energy_above_hull_meV_per_atom": 14, "magnetic_order": "none"}, "notes_on_the_results": {"notes": ["By Löwdin's projections, Ru's d orbitals hold 7.54 electrons, and dxy + dx²−y² − (dxz + dyz)/2 − dz² is +0.11, with z along the axis of Vzz. These counts move charge from anions to cations, so they compare only between sites with like neighbours, and to about 0.03 electron. A positive imbalance makes Vzz more positive, but uneven p orbitals, which aren't counted, often outweigh it."]}, "run_times": {"this_property": ["r²SCAN single point with electric field gradients, 2 runs (10 atoms): 15 s (864 k-points) and 25 s (1,944 k-points) on 16 vCPUs (AMD EPYC).", "r²SCAN single point (10 atoms, 384 k-points): 47 s on 4 vCPUs (AMD EPYC).", "Together these used 14 vCPU-minutes."]}}